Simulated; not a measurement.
{"series": "GaN with n Gd on cation sites, in a cell of 48 formula units, as a film at -1% strain", "what_changes": "the number n", "about": "These values are gathered from the members' own records, and the series may have further members that aren't given here. A pair of members is compared in the methods that have both. The methods disagree on it if two put it in opposite orders, each by more than any stated margin, and it's otherwise too close to tell if one is within that margin. Signs are counted likewise. A percentage is null where the mean size is within the margin. Agreement between methods doesn't show that they're right.", "quantities": [{"quantity": "the wurtzite phase's gap, in eV", "methods_and_checks": ["DFT, from structures that the learned potential PET-MAD proposed. Each semilocal functional has its own relaxations, and any other method is a single point on those of r²SCAN+rVV10. A film is a bulk cell, strained from its own composition's stress-free wurtzite phase. The gap counts a defect's level. The nearest checks against measurements follow. The HSE06 gap, against AlScN, AlBN, AlYN and ZnMgO films: 12% off on 13 values (mark 10%); the changes are 39% off; 7 of 8 go the right way. This missed our marks."], "members": [{"member": "n = 0 (Ga48N48)", "r²SCAN+rVV10": 2.41, "r²SCAN": 2.41, "PBEsol": 1.93, "LDA": 2.16, "HSE06": 3.32, "G₀W₀@r²SCAN": 3.67}, {"member": "n = 4 (Ga44Gd4N48)", "r²SCAN+rVV10": 2.35, "r²SCAN": 2.35, "PBEsol": 1.88, "LDA": 2.09, "HSE06": 3.26}, {"member": "n = 8 (Ga40Gd8N48)", "r²SCAN+rVV10": 2.24, "r²SCAN": 2.25, "PBEsol": 1.79, "LDA": 1.97, "HSE06": 3.12}, {"member": "n = 16 (Ga32Gd16N48)", "r²SCAN+rVV10": 2.12, "r²SCAN": 2.13, "PBEsol": 1.7, "LDA": 1.85, "HSE06": 2.93}], "agreement": {"margin": 0.03, "all methods": {"on_each_member's_sign": {"agree": 4, "disagree": 0}, "on_each_pair's_order": {"agree": 6, "disagree": 0}}, "r²SCAN against r²SCAN+rVV10": {"on_each_member's_sign": {"agree": 4, "disagree": 0}, "on_each_pair's_order": {"agree": 6, "disagree": 0}, "mean_difference": 0.005, "mean_absolute_difference_as_percent_of_the_mean_size": 0.2, "mean_absolute_difference_in_changes_between_members_as_percent_of_their_mean_size": 4.1}, "PBEsol against r²SCAN+rVV10": {"on_each_member's_sign": {"agree": 4, "disagree": 0}, "on_each_pair's_order": {"agree": 6, "disagree": 0}, "mean_difference": -0.455, "mean_absolute_difference_as_percent_of_the_mean_size": 20.0, "mean_absolute_difference_in_changes_between_members_as_percent_of_their_mean_size": 20.4}, "LDA against r²SCAN+rVV10": {"on_each_member's_sign": {"agree": 4, "disagree": 0}, "on_each_pair's_order": {"agree": 6, "disagree": 0}, "mean_difference": -0.263, "mean_absolute_difference_as_percent_of_the_mean_size": 11.5, "mean_absolute_difference_in_changes_between_members_as_percent_of_their_mean_size": 7.1}, "HSE06 against r²SCAN+rVV10": {"on_each_member's_sign": {"agree": 4, "disagree": 0}, "on_each_pair's_order": {"agree": 6, "disagree": 0}, "mean_difference": 0.877, "mean_absolute_difference_as_percent_of_the_mean_size": 38.5, "mean_absolute_difference_in_changes_between_members_as_percent_of_their_mean_size": 33.7}}}, {"quantity": "the barrier to uniform reversal by the layered hexagonal structure, in meV per formula unit", "methods_and_checks": ["DFT, from structures that the learned potential PET-MAD proposed. Each semilocal functional has its own relaxations, and any other method is a single point on those of r²SCAN+rVV10. A film is a bulk cell, strained from its own composition's stress-free wurtzite phase. A barrier is its top over the starting state, so it leaves out the larger climb from any lower structure on the way. Barriers have no measured values. The nearest checks against measurements follow, for r²SCAN+rVV10. The steepest slope of a uniform reversal's energy against its polarisation, in stress-free cells, against alloy films' coercive fields: 4.0 times as large on 9 values (mark 50%). This missed our marks. In clamped AlScN it's 6 times. Films switch by nuclei and moving walls. That slope's relative changes, against those of coercive fields: the changes are 39% off; 12 of 14 go the right way. This met our marks."], "members": [{"member": "n = 0 (Ga48N48)", "r²SCAN+rVV10": 642.7, "r²SCAN": 628.0, "PBEsol": 612.7, "LDA": 645.7, "HSE06": 636.0, "RPA@r²SCAN": 656.4}, {"member": "n = 4 (Ga44Gd4N48)", "r²SCAN+rVV10": 558.7, "r²SCAN": 542.6, "PBEsol": 528.5, "LDA": 558.2, "HSE06": 551.2}, {"member": "n = 8 (Ga40Gd8N48)", "r²SCAN+rVV10": 501.8, "r²SCAN": 487.3, "PBEsol": 473.2, "LDA": 499.6, "HSE06": 496.4}, {"member": "n = 16 (Ga32Gd16N48)", "r²SCAN+rVV10": 389.2, "r²SCAN": 372.1, "PBEsol": 365.8, "LDA": 387.6, "HSE06": 381.9}], "agreement": {"margin": 2.0, "all methods": {"on_each_member's_sign": {"agree": 4, "disagree": 0}, "on_each_pair's_order": {"agree": 6, "disagree": 0}}, "r²SCAN against r²SCAN+rVV10": {"on_each_member's_sign": {"agree": 4, "disagree": 0}, "on_each_pair's_order": {"agree": 6, "disagree": 0}, "mean_difference": -15.6, "mean_absolute_difference_as_percent_of_the_mean_size": 3.0, "mean_absolute_difference_in_changes_between_members_as_percent_of_their_mean_size": 1.1}, "PBEsol against r²SCAN+rVV10": {"on_each_member's_sign": {"agree": 4, "disagree": 0}, "on_each_pair's_order": {"agree": 6, "disagree": 0}, "mean_difference": -28.1, "mean_absolute_difference_as_percent_of_the_mean_size": 5.4, "mean_absolute_difference_in_changes_between_members_as_percent_of_their_mean_size": 2.7}, "LDA against r²SCAN+rVV10": {"on_each_member's_sign": {"agree": 4, "disagree": 0}, "on_each_pair's_order": {"agree": 6, "disagree": 0}, "mean_difference": -0.325, "mean_absolute_difference_as_percent_of_the_mean_size": 0.3, "mean_absolute_difference_in_changes_between_members_as_percent_of_their_mean_size": 2.0}, "HSE06 against r²SCAN+rVV10": {"on_each_member's_sign": {"agree": 4, "disagree": 0}, "on_each_pair's_order": {"agree": 6, "disagree": 0}, "mean_difference": -6.73, "mean_absolute_difference_as_percent_of_the_mean_size": 1.3, "mean_absolute_difference_in_changes_between_members_as_percent_of_their_mean_size": 0.8}}}, {"quantity": "the barrier on the lowest free path found, in meV per formula unit", "methods_and_checks": ["DFT, from structures that the learned potential PET-MAD proposed. Each semilocal functional has its own relaxations, and any other method is a single point on those of r²SCAN+rVV10. A film is a bulk cell, strained from its own composition's stress-free wurtzite phase. A barrier is its top over the starting state, so it leaves out the larger climb from any lower structure on the way. On a free path the rows of atoms needn't reverse in step, so its barrier depends on the cell's size. The main method is r²SCAN+rVV10. The other methods have only the saddle that is highest in the main one. Barriers have no measured values. The nearest checks against measurements follow, for r²SCAN+rVV10. The steepest slope of a uniform reversal's energy against its polarisation, in stress-free cells, against alloy films' coercive fields: 4.0 times as large on 9 values (mark 50%). This missed our marks. In clamped AlScN it's 6 times. Films switch by nuclei and moving walls. That slope's relative changes, against those of coercive fields: the changes are 39% off; 12 of 14 go the right way. This met our marks."], "members": [{"member": "n = 0 (Ga48N48)", "r²SCAN+rVV10": 134.7, "r²SCAN": 127.6, "PBEsol": 126.5, "LDA": 135.4, "HSE06": 125.4}, {"member": "n = 4 (Ga44Gd4N48)", "r²SCAN+rVV10": 102.4, "r²SCAN": 96.0, "PBEsol": 96.4, "LDA": 103.3, "HSE06": 93.1}, {"member": "n = 8 (Ga40Gd8N48)", "r²SCAN+rVV10": 97.4, "r²SCAN": 91.9, "PBEsol": 92.0, "LDA": 98.1, "HSE06": 90.3}, {"member": "n = 16 (Ga32Gd16N48)", "note": "Its own record lists a doubt. ", "r²SCAN": 45.6, "PBEsol": 47.5, "LDA": 52.0, "HSE06": 41.8}]}, {"quantity": "the polarisation that reverses by the layered hexagonal structure, in μC/cm²", "methods_and_checks": ["DFT, from structures that the learned potential PET-MAD proposed. Each semilocal functional has its own relaxations, and any other method is a single point on those of r²SCAN+rVV10. A film is a bulk cell, strained from its own composition's stress-free wurtzite phase. The nearest checks against measurements follow, for r²SCAN+rVV10. The polarisation, against the remanent one of AlScN, AlBN, AlYN, AlGdN, GaScN and ZnMgO films: 7% off on 15 values (mark 10%); the changes are 37% off; 6 of 6 go the right way. This met our marks."], "members": [{"member": "n = 0 (Ga48N48)", "r²SCAN+rVV10": 138.2, "r²SCAN": 137.6, "PBEsol": 137.6, "LDA": 140.8}, {"member": "n = 4 (Ga44Gd4N48)", "r²SCAN+rVV10": 131.5, "r²SCAN": 130.8, "PBEsol": 131.2, "LDA": 134.0}, {"member": "n = 8 (Ga40Gd8N48)", "r²SCAN+rVV10": 125.4, "r²SCAN": 124.8, "PBEsol": 125.2, "LDA": 127.7}, {"member": "n = 16 (Ga32Gd16N48)", "r²SCAN+rVV10": 112.7, "r²SCAN": 112.2, "PBEsol": 112.5, "LDA": 114.7}], "agreement": {"margin": 0.3, "all methods": {"on_each_member's_sign": {"agree": 4, "disagree": 0}, "on_each_pair's_order": {"agree": 6, "disagree": 0}}, "r²SCAN against r²SCAN+rVV10": {"on_each_member's_sign": {"agree": 4, "disagree": 0}, "on_each_pair's_order": {"agree": 6, "disagree": 0}, "mean_difference": -0.6, "mean_absolute_difference_as_percent_of_the_mean_size": 0.5, "mean_absolute_difference_in_changes_between_members_as_percent_of_their_mean_size": 0.7}, "PBEsol against r²SCAN+rVV10": {"on_each_member's_sign": {"agree": 4, "disagree": 0}, "on_each_pair's_order": {"agree": 6, "disagree": 0}, "mean_difference": -0.325, "mean_absolute_difference_as_percent_of_the_mean_size": 0.3, "mean_absolute_difference_in_changes_between_members_as_percent_of_their_mean_size": 1.6}, "LDA against r²SCAN+rVV10": {"on_each_member's_sign": {"agree": 4, "disagree": 0}, "on_each_pair's_order": {"agree": 6, "disagree": 0}, "mean_difference": 2.35, "mean_absolute_difference_as_percent_of_the_mean_size": 1.9, "mean_absolute_difference_in_changes_between_members_as_percent_of_their_mean_size": 2.4}}}]}